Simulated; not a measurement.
{"formula": "NaOsO3", "space_group": "Pnma", "property": "the elastic constants, and the bulk, shear and Young's moduli", "method": {"name": "small strains, starting from the crystal as relaxed in r²SCAN", "program": "our DFT code", "run_in": "r²SCAN", "as_run": ["Our DFT code strained the relaxed crystal, in r²SCAN."], "in_general": "The cell is strained slightly along each independent direction, its atoms are relaxed, and the elastic constants are read from the stresses, in the ground state's own method and magnetic order. The moduli are Hill's means for a dense polycrystal at 0 K. They say how a perfect crystal gives at first, and nothing of when it yields or breaks. Our DFT code, VASP or ABINIT gives the forces and stresses, and our own scripts fit the constants to them. Outside our DFT code they also relax the atoms, and they correct VASP's stress for its cutoff."}, "notes": ["Our DFT code strained the relaxed crystal, in r²SCAN."], "values": {"bulk_modulus_in_GPa": 167, "shear_modulus_in_GPa": 99, "Young's_modulus_in_GPa": 248}, "structure": {"cell": {"a": 5.376, "b": 7.562, "c": 5.314}, "sites": [["Na", "4c", 0.0387, 0.25, 0.491], ["Os", "4a", 0, 0, 0], ["O", "4c", 0.4869, 0.25, 0.5813], ["O", "8d", 0.2087, 0.5413, 0.7071]], "relaxed_in": "r²SCAN", "starting_structure": "a calculated one from the Materials Project"}, "notes_on_the_results": {"notes": ["Elastic constants in GPa (atoms relaxed under strains of about 1%, x along a and y in the plane of a and b): C₁₁ = 299, C₁₂ = 75.1, C₁₃ = 150, C₂₂ = 378, C₂₃ = 57.3, C₃₃ = 270, C₄₄ = 73.1, C₅₅ = 155, C₆₆ = 79.3.", "A polycrystal, by Hill's mean: bulk modulus 167 GPa, shear modulus 99.1 GPa, Young's modulus 248 GPa, Poisson's ratio 0.25."]}, "run_times": {"this_calculation": ["Our DFT code, r²SCAN relaxation in a fixed cell for the elastic constants, 7 runs (20 atoms, 240 k-points, spin-polarised): from 33 s (3 steps) to 2.1 min (4 steps) on 16 vCPUs, summing to 8.0 min.", "Our DFT code, r²SCAN single point for the elastic constants (20 atoms, 240 k-points, spin-polarised): 31 s on 16 vCPUs (Intel Xeon).", "Together these used 2.3 vCPU-hours."]}}